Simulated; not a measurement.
{"series": "A molecule breaks one of a surface atom's bonds (the etchant: HF; the proton's relay: H₂O; the surface: α-cristobalite SiO₂(101) with 4.9 single silanols per nm²; the site: 1; the bond: to *O (a back bond); the atom's bonds to the solid: 3)", "what_changes": "the atom's end groups", "about": "These values are gathered from the members' own records, and the series may have further members that aren't given here. A pair of members is compared in the methods that have both. The methods disagree on it if two put it in opposite orders, each by more than any stated margin, and it's otherwise too close to tell if one is within that margin. Signs are counted likewise. A percentage is null where the mean size is within the margin. Agreement between methods doesn't show that they're right.", "quantities": [{"quantity": "the barrier from the lowest earlier minimum on the surface to the saddle, in eV", "methods_and_checks": ["Plane-wave PAW DFT on slabs in the DFT code, with no zero-point terms. A learned potential proposed the structures, r²SCAN+rVV10 converged them, and any other method is a single point on those. Where 17 saddles from the same search were set against experiments, mostly for small molecules on silicon and metals, r²SCAN+rVV10's energy from the gas was off by 0.38 eV on average (70% of their mean size), and too low in 16. Against seven measured activation energies of eliminations from silanes, halodisilanes and germanes in the gas, r²SCAN+rVV10 with zero-point terms was off by 0.18 eV on average (8%), and missed our mark on the changes between like reactions (0.28 eV off, or about 100% of their mean size). On those molecules ωB97M-V (7%) and CCSD(T) (5%) met our marks. The highest step of one atom's removal didn't predict the measured activation energies of eight whole etches of Si and SiO₂, and missed our mark. Three of those, all by halogens or their atoms, had a stage for which no path to a stable product was found, and the other five were off by 0.8 eV on average (about 80%). RPBE has no dispersion term, so can put a state that dispersion binds, as it does a large adsorbed molecule, far too high. The methods' agreement is therefore also counted without it. A value “on a cluster” is a hybrid's on the slab, corrected to the named method on a cluster that is cut from it, and so isn't independent of that hybrid's."], "members": [{"member": "(OH)", "r²SCAN+rVV10": 1.2, "CCSD(T) on a cluster": 1.28, "HSE06-D3(BJ)": 1.32, "rev-vdW-DF2": 1.21, "RPBE": 1.35, "ωB97M-V": 1.2}, {"member": "F", "note": "Its own record lists a doubt.", "r²SCAN+rVV10": 1.26, "CCSD(T) on a cluster": 1.48, "HSE06-D3(BJ)": 1.47, "rev-vdW-DF2": 1.36, "RPBE": 1.84, "ωB97M-V": 1.37}], "agreement": {"margin": 0.03, "all methods but CCSD(T) on a cluster and RPBE": {"on_each_member's_sign": {"agree": 2, "disagree": 0}, "on_each_pair's_order": {"agree": 1, "disagree": 0}}, "all methods": {"on_each_member's_sign": {"agree": 2, "disagree": 0}, "on_each_pair's_order": {"agree": 1, "disagree": 0}}, "HSE06-D3(BJ) against r²SCAN+rVV10": {"on_each_member's_sign": {"agree": 2, "disagree": 0}, "on_each_pair's_order": {"agree": 1, "disagree": 0}, "mean_difference": 0.165, "mean_absolute_difference_as_percent_of_the_mean_size": 13.4, "mean_absolute_difference_in_changes_between_members_as_percent_of_their_mean_size": 150.0}, "rev-vdW-DF2 against r²SCAN+rVV10": {"on_each_member's_sign": {"agree": 2, "disagree": 0}, "on_each_pair's_order": {"agree": 1, "disagree": 0}, "mean_difference": 0.055, "mean_absolute_difference_as_percent_of_the_mean_size": 4.5, "mean_absolute_difference_in_changes_between_members_as_percent_of_their_mean_size": 150.0}, "ωB97M-V against r²SCAN+rVV10": {"on_each_member's_sign": {"agree": 2, "disagree": 0}, "on_each_pair's_order": {"agree": 1, "disagree": 0}, "mean_difference": 0.055, "mean_absolute_difference_as_percent_of_the_mean_size": 4.5, "mean_absolute_difference_in_changes_between_members_as_percent_of_their_mean_size": 183.3}, "CCSD(T) on a cluster against r²SCAN+rVV10": {"on_each_member's_sign": {"agree": 2, "disagree": 0}, "on_each_pair's_order": {"agree": 1, "disagree": 0}, "mean_difference": 0.15, "mean_absolute_difference_as_percent_of_the_mean_size": 12.2, "mean_absolute_difference_in_changes_between_members_as_percent_of_their_mean_size": 233.3}, "RPBE against r²SCAN+rVV10": {"on_each_member's_sign": {"agree": 2, "disagree": 0}, "on_each_pair's_order": {"agree": 1, "disagree": 0}, "mean_difference": 0.365, "mean_absolute_difference_as_percent_of_the_mean_size": 29.7, "mean_absolute_difference_in_changes_between_members_as_percent_of_their_mean_size": 716.7}}}, {"quantity": "the largest rise on the whole way from the reactants to the products, any desorption included, in eV", "methods_and_checks": ["Plane-wave PAW DFT on slabs in the DFT code, with no zero-point terms. A learned potential proposed the structures, r²SCAN+rVV10 converged them, and any other method is a single point on those. Where 17 saddles from the same search were set against experiments, mostly for small molecules on silicon and metals, r²SCAN+rVV10's energy from the gas was off by 0.38 eV on average (70% of their mean size), and too low in 16. Against seven measured activation energies of eliminations from silanes, halodisilanes and germanes in the gas, r²SCAN+rVV10 with zero-point terms was off by 0.18 eV on average (8%), and missed our mark on the changes between like reactions (0.28 eV off, or about 100% of their mean size). On those molecules ωB97M-V (7%) and CCSD(T) (5%) met our marks. The highest step of one atom's removal didn't predict the measured activation energies of eight whole etches of Si and SiO₂, and missed our mark. Three of those, all by halogens or their atoms, had a stage for which no path to a stable product was found, and the other five were off by 0.8 eV on average (about 80%). RPBE has no dispersion term, so can put a state that dispersion binds, as it does a large adsorbed molecule, far too high. The methods' agreement is therefore also counted without it. A value “on a cluster” is a hybrid's on the slab, corrected to the named method on a cluster that is cut from it, and so isn't independent of that hybrid's."], "members": [{"member": "(OH)", "note": "It includes the relay's own desorption. In r²SCAN+rVV10 its surface after the step lies 0.44 eV above the lowest product found, so a better way to the gas may need up to that much less.", "r²SCAN+rVV10": 1.41, "CCSD(T) on a cluster": 1.28, "HSE06-D3(BJ)": 1.43, "rev-vdW-DF2": 1.47, "RPBE": 1.36, "ωB97M-V": 1.27}, {"member": "F", "note": "Its own record lists a doubt. It includes the relay's own desorption. In r²SCAN+rVV10 its surface after the step lies 0.55 eV above the lowest product found, so a better way to the gas may need up to that much less.", "r²SCAN+rVV10": 1.41, "CCSD(T) on a cluster": 1.48, "HSE06-D3(BJ)": 1.48, "rev-vdW-DF2": 1.46, "RPBE": 1.84, "ωB97M-V": 1.37}], "agreement": {"margin": 0.03, "all methods but CCSD(T) on a cluster and RPBE": {"on_each_member's_sign": {"agree": 2, "disagree": 0}, "on_each_pair's_order": {"agree": 0, "disagree": 0, "too_close_to_tell": 1}}, "all methods": {"on_each_member's_sign": {"agree": 2, "disagree": 0}, "on_each_pair's_order": {"agree": 0, "disagree": 0, "too_close_to_tell": 1}}, "HSE06-D3(BJ) against r²SCAN+rVV10": {"on_each_member's_sign": {"agree": 2, "disagree": 0}, "on_each_pair's_order": {"agree": 0, "disagree": 0, "too_close_to_tell": 1}, "mean_difference": 0.045, "mean_absolute_difference_as_percent_of_the_mean_size": 3.2, "mean_absolute_difference_in_changes_between_members_as_percent_of_their_mean_size": null}, "rev-vdW-DF2 against r²SCAN+rVV10": {"on_each_member's_sign": {"agree": 2, "disagree": 0}, "on_each_pair's_order": {"agree": 0, "disagree": 0, "too_close_to_tell": 1}, "mean_difference": 0.055, "mean_absolute_difference_as_percent_of_the_mean_size": 3.9, "mean_absolute_difference_in_changes_between_members_as_percent_of_their_mean_size": null}, "ωB97M-V against r²SCAN+rVV10": {"on_each_member's_sign": {"agree": 2, "disagree": 0}, "on_each_pair's_order": {"agree": 0, "disagree": 0, "too_close_to_tell": 1}, "mean_difference": -0.09, "mean_absolute_difference_as_percent_of_the_mean_size": 6.4, "mean_absolute_difference_in_changes_between_members_as_percent_of_their_mean_size": null}, "CCSD(T) on a cluster against r²SCAN+rVV10": {"on_each_member's_sign": {"agree": 2, "disagree": 0}, "on_each_pair's_order": {"agree": 0, "disagree": 0, "too_close_to_tell": 1}, "mean_difference": -0.03, "mean_absolute_difference_as_percent_of_the_mean_size": 7.1, "mean_absolute_difference_in_changes_between_members_as_percent_of_their_mean_size": null}, "RPBE against r²SCAN+rVV10": {"on_each_member's_sign": {"agree": 2, "disagree": 0}, "on_each_pair's_order": {"agree": 0, "disagree": 0, "too_close_to_tell": 1}, "mean_difference": 0.19, "mean_absolute_difference_as_percent_of_the_mean_size": 17.0, "mean_absolute_difference_in_changes_between_members_as_percent_of_their_mean_size": null}}}, {"quantity": "the saddle's energy from the gas, in eV", "methods_and_checks": ["Plane-wave PAW DFT on slabs in the DFT code, with no zero-point terms. A learned potential proposed the structures, r²SCAN+rVV10 converged them, and any other method is a single point on those. Where 17 saddles from the same search were set against experiments, mostly for small molecules on silicon and metals, r²SCAN+rVV10's energy from the gas was off by 0.38 eV on average (70% of their mean size), and too low in 16. Against seven measured activation energies of eliminations from silanes, halodisilanes and germanes in the gas, r²SCAN+rVV10 with zero-point terms was off by 0.18 eV on average (8%), and missed our mark on the changes between like reactions (0.28 eV off, or about 100% of their mean size). On those molecules ωB97M-V (7%) and CCSD(T) (5%) met our marks. The highest step of one atom's removal didn't predict the measured activation energies of eight whole etches of Si and SiO₂, and missed our mark. Three of those, all by halogens or their atoms, had a stage for which no path to a stable product was found, and the other five were off by 0.8 eV on average (about 80%). RPBE has no dispersion term, so can put a state that dispersion binds, as it does a large adsorbed molecule, far too high. The methods' agreement is therefore also counted without it. A value “on a cluster” is a hybrid's on the slab, corrected to the named method on a cluster that is cut from it, and so isn't independent of that hybrid's."], "members": [{"member": "(OH)", "r²SCAN+rVV10": -0.28, "CCSD(T) on a cluster": 0.08, "HSE06-D3(BJ)": -0.06, "rev-vdW-DF2": -0.16, "RPBE": 0.65, "ωB97M-V": -0.05}, {"member": "F", "note": "Its own record lists a doubt.", "r²SCAN+rVV10": -0.07, "CCSD(T) on a cluster": 0.32, "HSE06-D3(BJ)": 0.21, "rev-vdW-DF2": 0.11, "RPBE": 1.08, "ωB97M-V": 0.18}], "agreement": {"margin": 0.03, "all methods but CCSD(T) on a cluster and RPBE": {"on_each_member's_sign": {"agree": 1, "disagree": 1}, "on_each_pair's_order": {"agree": 1, "disagree": 0}}, "all methods": {"on_each_member's_sign": {"agree": 0, "disagree": 2}, "on_each_pair's_order": {"agree": 1, "disagree": 0}}, "HSE06-D3(BJ) against r²SCAN+rVV10": {"on_each_member's_sign": {"agree": 1, "disagree": 1}, "on_each_pair's_order": {"agree": 1, "disagree": 0}, "mean_difference": 0.25, "mean_absolute_difference_as_percent_of_the_mean_size": 142.9, "mean_absolute_difference_in_changes_between_members_as_percent_of_their_mean_size": 28.6}, "rev-vdW-DF2 against r²SCAN+rVV10": {"on_each_member's_sign": {"agree": 1, "disagree": 1}, "on_each_pair's_order": {"agree": 1, "disagree": 0}, "mean_difference": 0.15, "mean_absolute_difference_as_percent_of_the_mean_size": 85.7, "mean_absolute_difference_in_changes_between_members_as_percent_of_their_mean_size": 28.6}, "ωB97M-V against r²SCAN+rVV10": {"on_each_member's_sign": {"agree": 1, "disagree": 1}, "on_each_pair's_order": {"agree": 1, "disagree": 0}, "mean_difference": 0.24, "mean_absolute_difference_as_percent_of_the_mean_size": 137.1, "mean_absolute_difference_in_changes_between_members_as_percent_of_their_mean_size": 9.5}, "CCSD(T) on a cluster against r²SCAN+rVV10": {"on_each_member's_sign": {"agree": 0, "disagree": 2}, "on_each_pair's_order": {"agree": 1, "disagree": 0}, "mean_difference": 0.375, "mean_absolute_difference_as_percent_of_the_mean_size": 214.3, "mean_absolute_difference_in_changes_between_members_as_percent_of_their_mean_size": 14.3}, "RPBE against r²SCAN+rVV10": {"on_each_member's_sign": {"agree": 0, "disagree": 2}, "on_each_pair's_order": {"agree": 1, "disagree": 0}, "mean_difference": 1.04, "mean_absolute_difference_as_percent_of_the_mean_size": 594.3, "mean_absolute_difference_in_changes_between_members_as_percent_of_their_mean_size": 104.8}}}, {"quantity": "the adsorption energy, in eV", "methods_and_checks": ["Plane-wave PAW DFT on slabs in the DFT code, with no zero-point terms. A learned potential proposed the structures, r²SCAN+rVV10 converged them, and any other method is a single point on those. Where 17 saddles from the same search were set against experiments, mostly for small molecules on silicon and metals, r²SCAN+rVV10's energy from the gas was off by 0.38 eV on average (70% of their mean size), and too low in 16. Against seven measured activation energies of eliminations from silanes, halodisilanes and germanes in the gas, r²SCAN+rVV10 with zero-point terms was off by 0.18 eV on average (8%), and missed our mark on the changes between like reactions (0.28 eV off, or about 100% of their mean size). On those molecules ωB97M-V (7%) and CCSD(T) (5%) met our marks. The highest step of one atom's removal didn't predict the measured activation energies of eight whole etches of Si and SiO₂, and missed our mark. Three of those, all by halogens or their atoms, had a stage for which no path to a stable product was found, and the other five were off by 0.8 eV on average (about 80%). RPBE has no dispersion term, so can put a state that dispersion binds, as it does a large adsorbed molecule, far too high. The methods' agreement is therefore also counted without it. A value “on a cluster” is a hybrid's on the slab, corrected to the named method on a cluster that is cut from it, and so isn't independent of that hybrid's."], "members": [{"member": "(OH)", "r²SCAN+rVV10": -1.48, "CCSD(T) on a cluster": -1.2, "HSE06-D3(BJ)": -1.38, "rev-vdW-DF2": -1.37, "RPBE": -0.71, "ωB97M-V": -1.25}, {"member": "F", "note": "Its own record lists a doubt.", "r²SCAN+rVV10": -1.33, "CCSD(T) on a cluster": -1.15, "HSE06-D3(BJ)": -1.26, "rev-vdW-DF2": -1.25, "RPBE": -0.76, "ωB97M-V": -1.19}], "agreement": {"margin": 0.03, "all methods but CCSD(T) on a cluster and RPBE": {"on_each_member's_sign": {"agree": 2, "disagree": 0}, "on_each_pair's_order": {"agree": 1, "disagree": 0}}, "all methods": {"on_each_member's_sign": {"agree": 2, "disagree": 0}, "on_each_pair's_order": {"agree": 0, "disagree": 1}}, "HSE06-D3(BJ) against r²SCAN+rVV10": {"on_each_member's_sign": {"agree": 2, "disagree": 0}, "on_each_pair's_order": {"agree": 1, "disagree": 0}, "mean_difference": 0.085, "mean_absolute_difference_as_percent_of_the_mean_size": 6.0, "mean_absolute_difference_in_changes_between_members_as_percent_of_their_mean_size": 20.0}, "rev-vdW-DF2 against r²SCAN+rVV10": {"on_each_member's_sign": {"agree": 2, "disagree": 0}, "on_each_pair's_order": {"agree": 1, "disagree": 0}, "mean_difference": 0.095, "mean_absolute_difference_as_percent_of_the_mean_size": 6.8, "mean_absolute_difference_in_changes_between_members_as_percent_of_their_mean_size": 20.0}, "ωB97M-V against r²SCAN+rVV10": {"on_each_member's_sign": {"agree": 2, "disagree": 0}, "on_each_pair's_order": {"agree": 1, "disagree": 0}, "mean_difference": 0.185, "mean_absolute_difference_as_percent_of_the_mean_size": 13.2, "mean_absolute_difference_in_changes_between_members_as_percent_of_their_mean_size": 60.0}, "CCSD(T) on a cluster against r²SCAN+rVV10": {"on_each_member's_sign": {"agree": 2, "disagree": 0}, "on_each_pair's_order": {"agree": 1, "disagree": 0}, "mean_difference": 0.23, "mean_absolute_difference_as_percent_of_the_mean_size": 16.4, "mean_absolute_difference_in_changes_between_members_as_percent_of_their_mean_size": 66.7}, "RPBE against r²SCAN+rVV10": {"on_each_member's_sign": {"agree": 2, "disagree": 0}, "on_each_pair's_order": {"agree": 0, "disagree": 1}, "mean_difference": 0.67, "mean_absolute_difference_as_percent_of_the_mean_size": 47.7, "mean_absolute_difference_in_changes_between_members_as_percent_of_their_mean_size": 133.3}}}, {"quantity": "the reaction energy, in eV", "methods_and_checks": ["Plane-wave PAW DFT on slabs in the DFT code, with no zero-point terms. A learned potential proposed the structures, r²SCAN+rVV10 converged them, and any other method is a single point on those. Where 17 saddles from the same search were set against experiments, mostly for small molecules on silicon and metals, r²SCAN+rVV10's energy from the gas was off by 0.38 eV on average (70% of their mean size), and too low in 16. Against seven measured activation energies of eliminations from silanes, halodisilanes and germanes in the gas, r²SCAN+rVV10 with zero-point terms was off by 0.18 eV on average (8%), and missed our mark on the changes between like reactions (0.28 eV off, or about 100% of their mean size). On those molecules ωB97M-V (7%) and CCSD(T) (5%) met our marks. The highest step of one atom's removal didn't predict the measured activation energies of eight whole etches of Si and SiO₂, and missed our mark. Three of those, all by halogens or their atoms, had a stage for which no path to a stable product was found, and the other five were off by 0.8 eV on average (about 80%). RPBE has no dispersion term, so can put a state that dispersion binds, as it does a large adsorbed molecule, far too high. The methods' agreement is therefore also counted without it. A value “on a cluster” is a hybrid's on the slab, corrected to the named method on a cluster that is cut from it, and so isn't independent of that hybrid's."], "members": [{"member": "(OH)", "note": "It's to the lowest product found, which is at another bond or site than the path. The path's own is -0.08 eV in r²SCAN+rVV10.", "r²SCAN+rVV10": -0.52, "CCSD(T) on a cluster": -0.41, "HSE06-D3(BJ)": -0.38, "rev-vdW-DF2": -0.4, "RPBE": -0.12, "ωB97M-V": -0.46}, {"member": "F", "note": "Its own record lists a doubt. It's to the lowest product found, which is at another bond or site than the path. The path's own is +0.08 eV in r²SCAN+rVV10.", "r²SCAN+rVV10": -0.47, "CCSD(T) on a cluster": -0.36, "HSE06-D3(BJ)": -0.32, "rev-vdW-DF2": -0.36, "RPBE": -0.06, "ωB97M-V": -0.42}], "agreement": {"margin": 0.03, "all methods but CCSD(T) on a cluster and RPBE": {"on_each_member's_sign": {"agree": 2, "disagree": 0}, "on_each_pair's_order": {"agree": 1, "disagree": 0}}, "all methods": {"on_each_member's_sign": {"agree": 2, "disagree": 0}, "on_each_pair's_order": {"agree": 1, "disagree": 0}}, "HSE06-D3(BJ) against r²SCAN+rVV10": {"on_each_member's_sign": {"agree": 2, "disagree": 0}, "on_each_pair's_order": {"agree": 1, "disagree": 0}, "mean_difference": 0.145, "mean_absolute_difference_as_percent_of_the_mean_size": 29.3, "mean_absolute_difference_in_changes_between_members_as_percent_of_their_mean_size": 20.0}, "rev-vdW-DF2 against r²SCAN+rVV10": {"on_each_member's_sign": {"agree": 2, "disagree": 0}, "on_each_pair's_order": {"agree": 1, "disagree": 0}, "mean_difference": 0.115, "mean_absolute_difference_as_percent_of_the_mean_size": 23.2, "mean_absolute_difference_in_changes_between_members_as_percent_of_their_mean_size": 20.0}, "ωB97M-V against r²SCAN+rVV10": {"on_each_member's_sign": {"agree": 2, "disagree": 0}, "on_each_pair's_order": {"agree": 1, "disagree": 0}, "mean_difference": 0.055, "mean_absolute_difference_as_percent_of_the_mean_size": 11.1, "mean_absolute_difference_in_changes_between_members_as_percent_of_their_mean_size": 20.0}, "CCSD(T) on a cluster against r²SCAN+rVV10": {"on_each_member's_sign": {"agree": 2, "disagree": 0}, "on_each_pair's_order": {"agree": 1, "disagree": 0}, "mean_difference": 0.11, "mean_absolute_difference_as_percent_of_the_mean_size": 22.2, "mean_absolute_difference_in_changes_between_members_as_percent_of_their_mean_size": 0.0}, "RPBE against r²SCAN+rVV10": {"on_each_member's_sign": {"agree": 2, "disagree": 0}, "on_each_pair's_order": {"agree": 1, "disagree": 0}, "mean_difference": 0.405, "mean_absolute_difference_as_percent_of_the_mean_size": 81.8, "mean_absolute_difference_in_changes_between_members_as_percent_of_their_mean_size": 20.0}}}]}